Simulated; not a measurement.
{"formula": "Rb2CeSnS4", "space_group": "P2/m", "property": "Bader charges", "method": {"name": "r²SCAN+rVV10, with Bader's analysis of the density", "program": "our DFT code", "known_error": "In our tests on over 100 crystals, our DFT code's and VASP's mean charges of an element differed by 0.01 e in the median, and by about 0.3 e at most, in perchlorates, where our DFT code's match a calculation with all the electrons."}, "notes": ["A Bader charge is not an oxidation state: in a salt it's usually smaller, and in an alloy it also counts how the atoms share the space.", "Our own script averages the atoms' charges, and gives any maximum of the density on a bond between two like atoms of a non-metal or metalloid to those atoms.", "The values leave out spin–orbit coupling.", "The remaining notes are on the crystal's structure and ground state.", "r²SCAN leaves the 4f electron of trivalent Ce at the Fermi level, which can make an insulator a metal. A partly filled 4f shell has several states in r²SCAN, and a calculation can end in one that is up to 0.1 eV per atom above the lowest.", "The ground state's two gaps alone don't show whether spin–orbit coupling has inverted the bands.", "With spin–orbit coupling a gap in r²SCAN+rVV10 is usually too narrow, unless the bands are inverted, so it needn't be nearer the real one than the gap without."], "caution": "The crystal's structure or ground state is in some doubt; see the notes after the results.", "structure": {"cell": {"a": 7.29, "b": 4.16, "c": 7.836, "beta": 107.29}, "sites": [["Rb", "1a", 0, 0, 0], ["Rb", "1e", 0.5, 0.5, 0], ["Ce", "1f", 0, 0.5, 0.5], ["Sn", "1g", 0.5, 0, 0.5], ["S", "2m", 0.2222, 0, 0.6938], ["S", "2n", 0.2516, 0.5, 0.3057]], "relaxed_in": "r²SCAN+rVV10", "starting_structure": "a calculated one from the Alexandria database"}, "values": {"mean_charges_e": {"Rb": 0.8, "Ce": 1.95, "Sn": 1.13, "S": -1.17}, "mean_basin_volumes_Å3": {"Rb": 28.0, "Ce": 19.1, "Sn": 22.4, "S": 32.4}}, "ground_state": {"method": "r²SCAN+rVV10", "program": "our DFT code", "energy_above_hull_meV_per_atom": 63, "magnetic_order": "none"}, "notes_on_the_results": {"notes": ["The remaining notes are on the crystal's structure and ground state.", "In r²SCAN+rVV10, a gap as narrow as this crystal's is often half the real one, or less.", "Its Ce comes out tetravalent, with no moment, which is doubtful in a compound without N, O, F or Cl: in our tests Ce was trivalent in all 30 such compounds that had a gap and a measured structure, though most of their formulas ask for that. So the real crystal, if it exists, may have moments on Ce, and then a narrower gap or none, whatever the method's usual error."]}, "run_times": {"this_property": ["Our DFT code, r²SCAN+rVV10 single point with Bader charges (8 atoms, 168 k-points): 91 s on 4 vCPUs (Intel Xeon)."]}}